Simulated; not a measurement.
{"molecule": "YI3", "what": "The cross section and rate for the ionisation of yttrium triiodide by electrons, with its polarisability, in the gas", "formula": "I3Y", "about": "Each species is calculated as one molecule in vacuum, in its lowest form found. Molecules are chosen to fill series, and some have never been made.", "series": ["The ions of MI3, in the gas", "The ions of YX3, in the gas", "The ions of YCl₃₋ₙIₙ, in the gas", "The ions of YIₙ, in the gas", "The ions of YI₃₋ₙ(OH)ₙ, in the gas"], "method": {"structure": "The lowest form found of the neutral, a singlet, from starts that the learned potential OrbMol-v2 proposed. It was relaxed in ωB97X-D3(BJ), in PySCF.", "cross_section": "The binary-encounter-Bethe (BEB) model of Kim and Rudd (Phys. Rev. A 50, 3954), a formula with no fitted constant, on the binding and kinetic energies of Hartree–Fock orbitals from PySCF 2.15.1. Those are in def2-TZVP. The level with the largest share (92%) of the orbital that ωB97X-D3(BJ)'s ion lacks is moved to ωB97M-V's vertical ionisation energy, as is any that lies above that, and the others keep Hartree–Fock's energies, which are often too deep. The rates depend strongly on those levels, so they're rougher than the peak. It's the total over all the ions that a collision gives, but leaves out excitation followed by autoionisation. Orbitals of like energies are listed together. Atoms beyond Ne have that basis uncontracted, and SBKJC core potentials, after Huo and Kim (Chem. Phys. Lett. 319, 576). Ionisation from those cores is left out.", "on_G₀W₀'s_levels": "The same sum, on ωB97X-D3(BJ)'s orbitals in that basis, with their binding energies from PySCF's G₀W₀ (density-fitted, by analytic continuation), and with no level moved. Each estimates a band of the photoelectron spectrum, without spin–orbit coupling, though beyond about 20 eV a real band often breaks up into satellites. Levels that DFT puts deeper than 40 eV only keep DFT's energies, and are marked so. A level's make-up is Löwdin's, in the free atoms' orbitals.", "dipole_and_polarisability": "ωB97M-V without its VV10 term, in PySCF, with all electrons in x2c-TZVPPall and diffuse functions. The polarisability is the electronic part alone, from the dipole in small static fields."}, "checks_against_measurements": ["On 1 measured peak cross section of a transition metal's compound, BEB on Hartree–Fock's levels is off by 0.30 Å² (2.0%), but that is too few to judge. BEB on G₀W₀'s levels is off by 9.7%.", "The rates, and the cross sections away from the peak, aren't checked.", "On 23 measured first photoelectron bands of transition metals' compounds (mostly closed shells), G₀W₀ is off by a mean of 0.25 eV (2.6%) and at most 0.7 eV, which passes the limit of 5% that was set beforehand. Their deeper levels aren't checked.", "On 16 measured polarisabilities (of hydrides, halides, three metallocenes and OsO4), ωB97M-V is off by a mean of 0.31 Å³ (3.6%), which passes the limit of 6% that was set beforehand, as do its trends. It had no case like this one, so this counts as unchecked."], "vertical_ionisation_energy_eV": {"ωB97M-V": 9.64, "PBE0-D3(BJ)": 9.14, "r²SCAN-D4": 8.96, "B2GP-PLYP-D3(BJ)": 9.38, "CCSD(T)": 9.58}, "Hartree–Fock_orbitals_[binding_eV,kinetic_eV,electrons]": [[10.1, 13.2, 2, "moved to the ionisation energy"], [10.6, 12.6, 10], [11.3, 15.8, 4], [12.0, 13.9, 2], [24.0, 11.0, 6], [37.9, 36.1, 6], [63.1, 24.4, 2]], "BEB_cross_section_Å²": {"10 eV": 0.0783, "12 eV": 1.94, "15 eV": 6.24, "20 eV": 11.4, "30 eV": 16.7, "50 eV": 19.4, "70 eV": 19.1, "100 eV": 17.4, "200 eV": 12.7, "500 eV": 6.96, "1000 eV": 4.11}, "its_peak": {"eV": 54, "Å²": 19.5}, "BEB_rate_coefficient_for_Maxwellian_electrons_m³_per_s": {"kT = 2 eV": {"value": 9.7e-16, "with_the_methods'_highest_and_lowest_ionisation_energies": [9.7e-16, 1.1e-15]}, "kT = 3 eV": {"value": 7.3e-15, "with_the_methods'_highest_and_lowest_ionisation_energies": [7.3e-15, 7.9e-15]}, "kT = 5 eV": {"value": 4.2e-14, "with_the_methods'_highest_and_lowest_ionisation_energies": [4.2e-14, 4.4e-14]}, "kT = 10 eV": {"value": 1.8e-13, "with_the_methods'_highest_and_lowest_ionisation_energies": [1.8e-13, 1.8e-13]}}, "on_G₀W₀'s_levels": {"G₀W₀_levels_[binding_eV,kinetic_eV,electrons,make-up]": [[9.7, 13.4, 2, "100% I 5p"], [10.2, 12.9, 10, "92% I 5p"], [10.8, 16.0, 4, "80% I 5p"], [11.4, 14.2, 2, "82% I 5p"], [20.6, 11.2, 6, "89% I 5s"], [34.0, 36.0, 6, "99% Y 4p"], [56.0, 24.6, 2, "98% Y 4s", "DFT's"]], "BEB_cross_section_Å²": {"10 eV": 0.0541, "12 eV": 2.69, "15 eV": 7.28, "20 eV": 12.6, "30 eV": 18.4, "50 eV": 21.2, "70 eV": 20.7, "100 eV": 18.8, "200 eV": 13.6, "500 eV": 7.45, "1000 eV": 4.39}, "its_peak": {"eV": 53, "Å²": 21.2}, "BEB_rate_coefficient_for_Maxwellian_electrons_m³_per_s": {"kT = 2 eV": 1.2e-15, "kT = 3 eV": 8.7e-15, "kT = 5 eV": 4.8e-14, "kT = 10 eV": 2e-13}, "agreement": "Its first level, at 9.74 eV, is 1% below ωB97M-V's vertical ionisation energy without its spin–orbit shift. Its peak is 9% above that on Hartree–Fock's levels, and its rate at kT = 3 eV is 19% above theirs."}, "in_ωB97M-V": {"dipole_moment_D": 0.02, "mean_polarisability_Å³": 21.9}, "atoms_in_ωB97X-D3(BJ)_Å": "Y 0.000 0.000 0.000; I 1.315 -1.617 -1.802; I 0.051 2.737 -0.312; I -1.356 -1.117 2.122", "run_times": ["ωB97X-D3(BJ) relaxations of a neutral species, with its vibrations, and its single points in four functionals and with spin–orbit coupling, and its ions at that structure, its Hartree–Fock orbitals and its dipole in small fields, in PySCF (4 atoms): 529 s on 8 vCPUs (AMD EPYC).", "ωB97X-D3(BJ) single points of a neutral and its cation, with the neutral's Hartree–Fock orbitals and G0W0 levels, in PySCF (4 atoms): 62 s on 8 vCPUs (AMD EPYC)."]}